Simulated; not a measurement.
{"formula": "Sr3TeS2", "space_group": "Immm", "property": "point defect", "of": {"defect": "N on Te's site"}, "method": {"name": "r²SCAN+rVV10 supercell at one k-point, searched from several starting structures in PBEsol, corrected for its size, and set against HSE06's band edges", "program": "VASP 6.6.1, with our DFT code for the band edges and the permittivity, and pydefect 0.10.1 for the correction", "known_error": "Twenty-four acceptors' levels were 0.26 eV from measured ones on average, and mostly too deep; formation energies were 0.5 eV off for Schottky and Frenkel pairs, nearly all in halides, and a like calculation of neutral oxygen vacancies was 0.8 eV off."}, "notes": ["Charges from +1 to −1 were calculated, in a supercell of 48 atoms whose images lie 10.8 Å apart. There, at one mean-value k-point, away from Γ, VASP relaxed eleven defect structures with PBEsol, and then, with r²SCAN+rVV10, the best at each charge that the defect held. A relaxation stops, often at its first step in the second functional, once it is predicted to gain under 4 meV more in the first or 8 meV in the second, and that gain is counted. One that runs out of steps may have up to 50 meV left. The size correction (after Kumagai and Oba) uses a static permittivity of 10.6 to 14.2 by axis.", "The remaining notes are on the crystal's structure and ground state.", "The gap in r²SCAN+rVV10 is typically 20 to 30% too narrow, by our tests.", "With spin–orbit coupling a gap in r²SCAN+rVV10 is usually too narrow, so it needn't be nearer the real one than the gap without."], "caution": "Some of these results are doubtful; see the notes after them.", "structure": {"cell": {"a": 4.384, "b": 6.296, "c": 13.246}, "sites": [["Sr", "2a", 0, 0, 0], ["Sr", "4i", 0, 0, 0.3176], ["Te", "2d", 0.5, 0, 0.5], ["S", "4j", 0.5, 0, 0.165]], "relaxed_in": "r²SCAN+rVV10", "starting_structure": "a calculated one from the Alexandria database"}, "values": {"host_band_gap_eV": 2.65, "stable_charges": [1, 0, -1], "transition_levels": [{"charges": "+1/0", "above_valence_band_eV": 0.23, "below_conduction_band_eV": 2.41}, {"charges": "0/-1", "above_valence_band_eV": 1.14, "below_conduction_band_eV": 1.51}], "formation_energy_with_fermi_level_at_valence_band_top_eV": {"+1": 1.51, "0": 1.74, "-1": 2.88}, "formation_energy_with_fermi_level_in_mid_gap_eV": 1.56, "growth_for_these_energies": {"favours_the_defect": "most", "chemical_potentials_from_elements_at_0_K_eV": {"N": -1.03, "Te": -3.27}, "in_equilibrium_with": ["the phases into which the crystal would decompose, in its place", "N₂ gas at 1000 K and 1 bar", "solid SrTe from the Materials Project", "solid Sr₆N₂Te₃ (structure by analogy)"]}, "unpaired_electrons": {"+1": 2, "0": 1, "-1": 0}, "capture_of_a_carrier": {"charge_before": 0, "captures": "electron", "zero_phonon_line_eV": 1.5, "relaxation_energy_eV": 0.77, "mean_phonon_energy_meV": 18, "huang_rhys_factor": 42.9, "classical_barrier_to_nonradiative_capture_eV": 0.17, "emission_peak_if_radiative_eV": 0.73, "emission_width_at_300_K_eV": 0.48}}, "ground_state": {"method": "r²SCAN+rVV10", "program": "our DFT code", "energy_above_hull_meV_per_atom": 55, "magnetic_order": "none"}, "notes_on_the_results": {"notes": ["Aligned by the mean electrostatic potential, HSE06's valence-band top lies 0.30 eV below r²SCAN+rVV10's, and its conduction-band bottom 0.19 eV above r²SCAN+rVV10's, whose gap is 2.16 eV with the supercell's settings. These values leave out spin–orbit coupling, which narrows the ground state's gap by 0.10 eV. Unless it is said below, a deep level stays put while those edges move, so its depth changes by that edge's shift.", "At a charge of −1, it has 6 Sr at 2.73 to 2.89 Å, where Te had 6 Sr at 3.15 to 3.26 Å. At a charge of 0, with one unpaired electron and 92% of the atoms' spin on one N, it has 6 Sr at 2.79 to 3.21 Å, where Te had 6 Sr at 3.15 to 3.26 Å. At a charge of +1, with two unpaired electrons and 90% of the atoms' spin on one N, it has 6 Sr at 3.01 to 3.28 Å, where Te had 6 Sr at 3.15 to 3.26 Å.", "These energies put the crystal 55 meV per atom above its competing phases of other formulas, so it is taken as level with them, which narrows the chemical potentials' range or fixes them.", "At a charge of 0 the defect can capture an electron from the conduction-band bottom, which frees 1.50 eV. The atoms then move, by 4.9 amu^½ Å in mass-weighted distance, and give 0.77 eV to phonons, so the emission peaks at 0.73 eV. Of that relaxation, 0.25 eV is the correction for the cell's size, mostly for the ions' polarisation beyond it. The motion and its forces are only those within the cell. By the forces that set off that motion, the phonons' mean energy is 18 meV, and so the Huang–Rhys factor is 43. That makes the band 0.28 eV wide at half its height in the cold, and 0.48 eV at 300 K. The two states' parabolas cross 0.17 eV up, which is the classical barrier to capture without light. Any error in HSE06's gap passes into these energies. Stiff modes rule the phonons' mean energy, so the Huang–Rhys factor is a lower bound. In our tests in GaN, this method's emission peaks were 0.15 to 0.9 eV too low.", "N₂ is taken as no richer than at 1000 K and 1 bar, and all else is at 0 K. No growth is in equilibrium with so unstable a crystal. Its own atoms' chemical potentials are on average 0.06 eV higher than those that are used, and one element's may be many times that, which would shift the formation energies, but not the levels.", "The level (+1/0) lies inside r²SCAN's own valence band, and would leave the gap if it moved with that edge to HSE06's. Each charge's spin was chosen at a k-point that splits degenerate levels, and in PBEsol unless another came close there, so a higher one may be the true one. Only the nearest neighbours are listed, so longer bonds may be left out. HSE06 often makes so wide a gap too narrow, by a few tenths of an eV or, in the widest, by over 2 eV, so levels may lie further from one edge or both than is given, and one just inside the true gap may be missed. The edges' error also passes into the formation energies of charged states, and of those with a shallow or localised carrier."]}, "run_times": {"this_property": ["Our DFT code, r²SCAN single point, 2 runs (6 atoms): 6 s (48 k-points) and 10 s (192 k-points) on 4 vCPUs (AMD EPYC).", "Our DFT code, r²SCAN single point with band energies, 3 runs (6 atoms): from 8 s (48 k-points, bands at 24 k-points) to 13 s (48 k-points, bands at 78 k-points) on 4 vCPUs, summing to 31 s.", "Our DFT code, HSE06 single point with band energies (6 atoms, 48 k-points, bands at 2 k-points): 45 s on 16 vCPUs (Intel Xeon).", "Our DFT code, r²SCAN DFPT Γ-point phonons, permittivity and Born charges with their ground state (6 atoms, 72 k-points, further k-points of its own for the field's response): 37 s on 16 vCPUs (Intel Xeon).", "pydefect, finite-size charge corrections, 12 runs: 1 to 3 s each on 4 vCPUs (AMD EPYC), summing to 23 s.", "Its runs, timed or not, include those on the perfect crystal, and any on an element, but not those behind its hull of competing phases."]}}